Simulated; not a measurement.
{"formula": "C15H15F3O", "space_group": "P2_1", "property": "spin–orbit splittings at the band edges", "method": {"name": "r²SCAN with spin–orbit coupling", "program": "dft", "known_error": "In our tests on 11 semiconductors with no atom heavier than tellurium, r²SCAN's split-off energies were typically 5% under the measured ones (in Carrier and Wei, arXiv:cond-mat/0403409), while its gaps are usually too narrow, and its spin splittings have had only one test against measurement (Sakano et al., arXiv:1205.3005)."}, "notes": ["The bands, and so the gap, were made self-consistent with spin–orbit coupling, with no atom moved.", "Coordinates of k are in the reciprocal axes of the conventional cell.", "The remaining notes are on the crystal's structure and ground state.", "In a crystal of molecules, the gap in r²SCAN+rVV10 was typically 35 to 45% narrower than by G₀W₀ in our tests."], "structure": {"cell": {"a": 10.395, "b": 5.326, "c": 12.248, "beta": 113.19}, "sites": [["C", "2a", 0.0057, -0.0013, 0.2225], ["C", "2a", 0.0059, 0.3414, 0.3508], ["C", "2a", 0.0503, 0.7235, 0.7586], ["C", "2a", 0.1191, 0.8868, 0.3107], ["C", "2a", 0.1223, 0.2356, 0.442], ["C", "2a", 0.1486, 0.6103, 0.9617], ["C", "2a", 0.176, 0.0096, 0.4201], ["C", "2a", 0.1714, 0.7926, 0.8718], ["C", "2a", 0.1891, 0.3648, 0.5598], ["C", "2a", 0.2376, 0.3115, 0.1361], ["C", "2a", 0.2753, 0.5, 0.06], ["C", "2a", 0.3099, 0.765, 0.8591], ["C", "2a", 0.3677, 0.2293, 0.2441], ["C", "2a", 0.4245, 0.4328, 0.3282], ["C", "2a", 0.4665, 0.6063, 0.3963], ["H", "2a", 0.0386, 1.0152, 0.6339], ["H", "2a", 0.0835, 0.709, 0], ["H", "2a", 0.1116, 0.4164, 0.5956], ["H", "2a", 0.1639, 0.7132, 0.2959], ["H", "2a", 0.1669, 0.9881, 0.8974], ["H", "2a", 0.1607, 0.3911, 0.167], ["H", "2a", 0.1891, 0.1448, 0.0839], ["H", "2a", 0.24, 0.5396, 0.5517], ["H", "2a", 0.2668, 0.929, 0.4903], ["H", "2a", 0.2683, 0.2466, 0.6243], ["H", "2a", 0.3349, 0.6546, 0.1162], ["H", "2a", 0.3438, 0.4098, 0.0234], ["H", "2a", 0.3407, 0.0727, 0.2888], ["H", "2a", 0.4481, 0.1597, 0.2147], ["H", "2a", 0.5056, 0.7559, 0.4589], ["O", "2a", 0.0617, 0.4065, 0.8899], ["F", "2a", 0.3153, 0.9138, 0.772], ["F", "2a", 0.3343, 0.5287, 0.8327], ["F", "2a", 0.4187, 0.8322, 0.9594]], "relaxed_in": "r²SCAN+rVV10", "starting_structure": "a measured one from the Crystallography Open Database"}, "values": {"r²SCAN_gap_without_the_coupling_eV": 3.83, "r²SCAN_gap_with_the_coupling_eV": 3.83, "valence_top_at": "zone-boundary point k = (0.5, 0, −0.5)", "conduction_bottom_at": "near k = (0.17, 0.46, −0.17)", "valence_spin_splitting_meV": 0, "valence_spin_splitting_coefficient_α_eV_Å": "under 0.05", "conduction_spin_splitting_meV": 0}, "ground_state": {"method": "r²SCAN+rVV10", "program": "dft", "energy_above_hull_meV_per_atom": 232, "magnetic_order": "none"}, "notes_on_the_results": {"notes": ["Without the coupling, neither edge is a threefold level that lies clear of the other bands, so no split-off energy is given.", "Spins at the valence edge: the band's two branches lie within 1 meV of each other. Near the zone-boundary point k = (0.5, 0, −0.5) they have no splitting that is linear in k, or one with a coefficient under 0.05 eV Å.", "Spins at the conduction edge: the band's two branches lie within 1 meV of each other. The edge lies 0.123 Å⁻¹ from the zone-boundary point k = (0, 0.5, 0), where time reversal makes them meet, and 15 meV lower than the band there. That is more than the splitting, so the edge has been moved by something else, and no linear coefficient describes it.", "The remaining notes are on the crystal's structure and ground state.", "Its volume ends 8% smaller than in the measured structure from which it began. The calculation leaves out thermal and zero-point expansion."]}, "run_times": {"this_property": ["r²SCAN single point, 2 runs (68 atoms): 16 s (18 k-points) and 17 s (60 k-points) on 16 vCPUs.", "r²SCAN single point with band energies, 3 runs (68 atoms, 18 k-points): from 19 s (bands at 38 k-points) to 62 s (bands at 58 k-points) on 16 vCPUs, summing to 1.8 min.", "r²SCAN+SOC single point with band energies (68 atoms, 18 k-points, with a search for the band edges over many further k-points): 3.3 min on 16 vCPUs (AMD EPYC).", "Together these used 90 vCPU-minutes."]}}